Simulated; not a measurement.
{"material": "amorphous Zr₅₅Al₂₇Ni₁₈", "nominal_atomic_percent": {"Al": 27.0, "Ni": 18.0, "Zr": 55.0}, "how_its_cells_were_made": "The learned potential PET-MAD-S 1.6 cooled 6 melts of about 100 atoms (starting temperature 2100 to 2400 K) at 23 to 26 K/ps, with its pressure corrected to DFT's, to 45% of their starting temperature, and then to 300 K in a few ps. VASP, in r²SCAN at one k-point, without spin, then relaxed each glass's atoms and volume at 0 K. So fast a quench leaves more disorder than a real glass has, and the composition may really crystallise or unmix.", "cell": "Number 5 of 6. One cell's values scatter about the glass's.", "atoms_in_the_cell": {"Al": 26, "Ni": 18, "Zr": 54}, "structure": {"method": "A learned potential's quench, relaxed in r²SCAN by VASP.", "cubic_cell_side_angstrom": 12.253, "positions_angstrom": {"Al": [[9.13, 7.98, 7.67], [3.1, 8.99, 9.56], [5.62, 9.45, 4.69], [9.88, 10.29, 2.54], [6.3, 10.76, 12.24], [5.29, 0.84, 0.77], [7.17, 6.54, 4.22], [9.47, 4.0, 6.28], [7.81, 7.01, 9.77], [1.76, 7.73, 6.48], [2.01, 2.28, 8.49], [9.15, 1.42, 10.54], [2.54, 11.81, 9.16], [10.61, 3.53, 10.69], [9.64, 6.02, 11.43], [0.72, 2.72, 11.07], [0.97, 1.43, 2.9], [6.39, 1.23, 4.99], [9.16, 0.99, 2.9], [9.73, 6.11, 3.52], [8.73, 11.89, 0.39], [1.16, 4.07, 4.13], [5.13, 3.57, 5.79], [1.03, 12.2, 6.99], [0.9, 11.88, 11.4], [0.05, 5.83, 2.69]], "Ni": [[2.57, 0.57, 1.24], [1.06, 7.87, 1.91], [9.87, 2.76, 8.43], [0.75, 9.98, 5.95], [9.12, 6.38, 5.88], [5.61, 5.66, 10.38], [5.07, 6.18, 0.56], [8.44, 8.1, 2.56], [11.46, 8.03, 7.11], [1.73, 6.42, 4.47], [6.54, 1.73, 2.68], [3.29, 8.7, 1.16], [8.93, 0.2, 8.48], [0.17, 4.01, 8.98], [9.06, 11.3, 4.61], [4.71, 11.72, 4.85], [3.41, 4.43, 4.25], [11.04, 10.47, 0.47]], "Zr": [[5.52, 4.56, 2.93], [11.52, 11.99, 4.48], [4.03, 1.81, 3.18], [5.25, 10.84, 9.22], [7.12, 11.29, 2.9], [10.51, 11.11, 10.44], [5.18, 3.67, 12.18], [10.32, 10.69, 7.22], [2.18, 11.65, 4.47], [0.77, 8.9, 11.68], [0.91, 6.68, 9.03], [5.69, 8.16, 2.14], [2.79, 8.8, 3.86], [10.19, 5.44, 8.6], [3.01, 6.09, 2.22], [3.26, 1.5, 11.04], [6.34, 8.45, 7.36], [11.73, 5.79, 5.83], [10.68, 8.24, 10.03], [4.49, 6.6, 5.31], [7.71, 4.07, 10.29], [7.93, 3.62, 3.98], [11.99, 2.63, 6.64], [4.2, 6.65, 8.44], [8.63, 8.88, 4.93], [4.84, 3.43, 8.76], [11.84, 8.55, 4.2], [2.75, 4.48, 10.36], [4.47, 0.86, 7.23], [7.92, 10.1, 9.68], [11.71, 0.99, 9.16], [0.22, 5.6, 11.89], [7.37, 2.28, 7.61], [7.64, 5.81, 1.23], [8.49, 8.98, 0.11], [7.95, 2.48, 0.76], [10.89, 2.97, 3.78], [10.72, 7.7, 1.24], [7.03, 5.5, 7.23], [1.97, 3.48, 1.23], [3.59, 10.08, 6.83], [2.35, 4.78, 6.92], [7.01, 11.26, 6.67], [10.35, 4.27, 1.26], [5.6, 8.26, 11.12], [9.29, 1.19, 5.92], [4.27, 10.98, 2.39], [2.44, 2.13, 5.53], [0.93, 10.66, 1.88], [6.38, 1.14, 10.4], [0.61, 9.79, 8.57], [3.43, 10.67, 11.8], [11.24, 1.24, 0.6], [2.95, 7.0, 11.51]]}}, "density": {"method": "The volume that VASP's r²SCAN gave after the learned potential's quench.", "known_error": "Against 31 measured amorphous metals it was 3% high on average, and its root-mean-square error in a change was 9%.", "g_per_cm3": 6.03}, "resistivity": {"method": "Calculated by the Kubo–Greenwood formula, in r²SCAN without spin, by our plane-wave PAW DFT code, at 500 eV on a shifted 3×3×3 mesh. The formula's delta function is broadened to a half-width of 0.1 eV at 1/e of its height. The conductivity is averaged over the axes. The structure is VASP's relaxed one, with no thermal motion, so the temperature enters only by the Fermi function. Spin–orbit coupling, localisation beyond the cell, and a real sample's impurities, voids and surfaces are left out.", "known_error": "It narrowly missed our bar on 93 measured amorphous metals with under 40% of Mn, Fe and Co. It was about 10% low on average, and the root-mean-square error of the logarithm was 26% (32% among films), against 53% for one constant. By a split made afterwards, the 71 that are based on transition metals give 21% against 28%, with 83% of clearly different pairs in the right order, where our bar is 85%. All ten that measure over 300 µΩ cm came out at 0.4 to 0.7 of that. Only one of the 93 held nitrogen, and none was a boride or phosphide of an early transition metal.", "at_300_k_microohm_cm": 195.0, "at_other_broadenings_microohm_cm": {"0.05 eV": 198.0, "0.2 eV": 187.0, "0.4 eV": 172.0}, "notes_on_the_results": {"cautions": ["Among the checked alloys that were calculated at 100 to 200 µΩ cm, one constant did as well as this method (22%), so a small difference from another such alloy may not be real."]}}, "density_of_states": {"method": "Our sums over the same levels, in r²SCAN without spin, by our plane-wave PAW DFT code, each broadened by exp(−x²/s²) with s = 0.15 eV, and counting both spins.", "known_error": "It wasn't checked against measurements. A measured Sommerfeld coefficient is larger than the bare one, by the electrons' coupling to vibrations and spins.", "at_the_fermi_level_per_ev_and_atom": 0.77}, "run_times": ["r²SCAN ground state and Kubo–Greenwood sums in our DFT code (98 atoms): 250 s on 16 vCPUs (AMD EPYC)."]}